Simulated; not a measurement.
{"formula": "MgAg2Ga8", "space_group": "C2/m", "property": "plasma frequency and Fermi velocity", "method": {"name": "r²SCAN", "program": "The DFT code and BoltzTraP2 26.3.1", "known_error": "In our tests on 28 metals, its plasma frequencies missed the measured ones by 13% in the median and were mostly too high, most of all in the magnets Fe and FeSn, at 1.7 and 2.6 times the measured."}, "notes": ["BoltzTraP2 interpolated the bands from 2114 irreducible k-points. The sums over the Fermi surface are at 300 K, without spin–orbit coupling. The plasma frequency is Drude's, unscreened. All electrons are taken to have one mean free path λ, which isn't calculated. Correlations that make electrons heavier are left out."], "structure": {"cell": {"a": 11.251, "b": 8.346, "c": 4.66, "beta": 100.79}, "sites": [["Mg", "2a", 0, 0, 0], ["Ag", "4i", 0.1327, 0, 0.5711], ["Ga", "4i", 0.2536, 0, 0.1288], ["Ga", "4i", 0.3748, 0, 0.6832], ["Ga", "8j", 0.065, 0.2952, 0.7771]], "relaxed_in": "r²SCAN", "starting_structure": "a calculated one from the Alexandria database"}, "values": {"plasma_frequency_eV": 5.31, "rms_fermi_velocity_1e5_m_per_s": 8.24, "resistivity_times_mean_free_path_1e-16_ohm_m2": 15.5, "lowest_plasma_frequency_eV": 4.52, "highest_plasma_frequency_eV": 6.21, "resistivity_times_mean_free_path_along_best_axis_1e-16_ohm_m2": 11.9, "resistivity_times_mean_free_path_along_worst_axis_1e-16_ohm_m2": 19.7}, "ground_state": {"method": "r²SCAN", "program": "dft", "energy_above_hull_meV_per_atom": 122, "magnetic_order": "none"}, "notes_on_the_results": {"notes": ["The plasma frequency is 6.21 eV at 11° from the normal to the ab plane, 5.07 along b and 4.52 at 11° from a, with a root mean square of 5.31. On their own k-mesh, these sums have 0.31 states per eV and atom at the Fermi level.", "The resistivity times λ is 11.9 × 10⁻¹⁶ Ω m² at 15° from the normal to the ab plane, 17.0 along b and 19.7 at 15° from a, with a harmonic mean of 15.5."]}, "run_times": {"this_property": ["r²SCAN single point with band energies, 8 runs (11 atoms, 243 k-points): from 16 s (bands at 280 k-points) to 96 s (bands at 1,057 k-points) on 16 vCPUs (Intel Xeon), summing to 5.1 min.", "BoltzTraP2, band interpolation and Boltzmann transport, 4 runs (11 atoms, 6 bands): from 7 s (109 irreducible k-points) to 23 s (2,114 irreducible k-points) on 4 vCPUs (AMD EPYC), summing to 46 s.", "Together these used 84 vCPU-minutes."]}}